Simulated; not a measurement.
{"formula": "Sc4O4S3", "space_group": "Amm2", "property": "surface energy and band edges", "of": {"face": "(1 0 0)", "termination": "half a plane of ScO, with S at 1.06 Å beneath it as cut"}, "method": {"name": "r²SCAN on a slab, with HSE06 for the band edges that are marked so", "program": "dft", "known_error": "In our tests on ten faces, ionisation energies were on average 0.4 eV off in HSE06 and 0.8 in r²SCAN, and up to 1.1 and 1.7 too low (MgO), and seven faces' affinities 0.3 and 0.4 eV off on average, and up to 0.9 and 1.2; the surface energy is untested."}, "notes": ["The band edges are the crystal's own, and leave out the face's states in the gap.", "The cut leaves half of one plane on each side, and a face that ends in a whole plane can have very different values.", "The cut breaks 10.1 Sc–O (2.11 to 2.17 Å), 10.1 Sc–S (2.81 Å) and 5.0 S–S (2.12 Å) bonds per nm², for the two new faces together.", "The slab is bare and stoichiometric. A learned potential (PET-OMat) chose its cut and starting positions, from which r²SCAN relaxed it, with its middle held. A reconstruction may have been missed.", "The remaining notes are on the crystal's structure and ground state.", "The gap in r²SCAN is typically 20 to 30% too narrow, by our tests."], "caution": "Some of these results are doubtful; see the notes after them.", "values": {"surface_energy_J_per_m2": 0.98, "ionisation_energy_eV": 5.37, "electron_affinity_eV": 3.44, "ionisation_energy_hse06_eV": 5.75, "electron_affinity_hse06_eV": 3.16, "gap_at_face_eV": 1.41, "filled_surface_states_above_valence_top_eV": 0.14, "empty_surface_states_below_conduction_bottom_eV": 0.38, "tensile_surface_stress_averaged_over_directions_N_per_m": -0.2, "outer_atoms_move_out_from_slab_middle_A": {"Sc": -0.17, "O": -0.01}}, "structure": {"cell": {"a": 7.825, "b": 3.513, "c": 11.323}, "sites": [["Sc", "2a", 0, 0, 0], ["Sc", "2b", 0.5, 0, 0.0134], ["Sc", "4c", 0.2381, 0, 0.677], ["O", "2a", 0, 0, 0.5928], ["O", "2b", 0.5, 0, 0.6139], ["O", "4c", 0.2459, 0, 0.0767], ["S", "2a", 0, 0, 0.3191], ["S", "4c", 0.3642, 0, 0.3436]], "relaxed_in": "r²SCAN", "starting_structure": "a calculated one from the Alexandria database", "slab": {"atoms": 66, "thickness_A": 23.5, "surface_cell": {"a": 3.51, "b": 11.32, "gamma": 90.0}}}, "ground_state": {"method": "r²SCAN", "program": "dft", "energy_above_hull_meV_per_atom": 52, "magnetic_order": "none"}, "notes_on_the_results": {"notes": ["Relaxing forms new S–S bonds of 2.11 Å in place of severed ones.", "The surface stress isn't converged with thickness: a thinner slab gives -0.5 N/m.", "Another cut of this face gives 0.96 J/m²."]}, "run_times": {"this_property": ["The learned potential PET-OMat, first guess at the structure, which DFT may not use (11 atoms): 7 s on 4 vCPUs (Intel Xeon).", "The learned potential PET-OMat, screening and relaxations of candidate slabs, 4 runs (at most 128 atoms): from 1.8 min (1 face) to 6.1 min (13 faces) on 16 vCPUs, summing to 12 min.", "r²SCAN single point, 22 runs: from 9 s (22 atoms, 96 k-points) to 9.2 min (110 atoms, 48 k-points, cell with vacuum) on 16 vCPUs, summing to 40 min.", "r²SCAN single point, 11 runs: from 12 s (11 atoms, 144 k-points) to 1.7 min (44 atoms, 12 k-points, cell with vacuum) on 4 vCPUs (Intel Xeon), summing to 6.5 min.", "r²SCAN relaxation in a fixed cell, 7 runs (cell with vacuum): from 24 s (44 atoms, 10 k-points, 7 steps) to 4.0 min (110 atoms, 12 k-points, 8 steps) on 16 vCPUs, summing to 11 min.", "r²SCAN single point with band energies, 2 runs (66 atoms, 12 k-points, bands at 23 k-points, cell with vacuum): 49 to 53 s each on 16 vCPUs (AMD EPYC).", "r²SCAN single point with band energies, 2 runs (11 atoms, bands at 1 k-point): 8 s (81 k-points) and 8 s (48 k-points) on 4 vCPUs (Intel Xeon).", "HSE06 single point with band energies (11 atoms, 81 k-points, bands at 7 k-points): 17 s on 16 vCPUs (AMD EPYC).", "HSE06 single point, 3 runs (cell with vacuum): from 65 s (44 atoms, 8 k-points) to 3.7 min (66 atoms, 9 k-points) on 16 vCPUs, summing to 6.0 min.", "Together these used 19 vCPU-hours.", "These runs were for 8 cuts of its faces together."]}}